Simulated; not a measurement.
{"series": "Guests making the same hops into vacancies of amorphous TaN: hop 2, between sites of Ta", "what_changes": "the guest", "about": "These values are gathered from the members' own records, and the series may have further members that aren't given here. A pair of members is compared in the methods that have both. The methods disagree on it if two put it in opposite orders, each by more than any stated margin, and it's otherwise too close to tell if one is within that margin. Signs are counted likewise. A percentage is null where the mean size is within the margin. Agreement between methods doesn't show that they're right.", "quantities": [{"quantity": "the energy of putting the guest on that site, against both elements, in eV", "methods_and_checks": ["Plane-wave PAW DFT, on paths that a learned potential proposed, in cells of 100 to 120 atoms that learned potentials quenched. The other methods are single points on them, and PBEsol's and RPBE's are scaled to their own volumes. This sort of host hasn't been checked. In metallic glasses, changes between guests in the main method's mean activation over the host's own atom missed those in measured activation energies of diffusion by 105% of their size. Sites differ, and one guest's barriers in one host scatter by a median 60% of their mean."], "members": [{"member": "Li", "r²SCAN": 0.1, "PBEsol": 0.47, "RPBE": 0.1}, {"member": "Be", "r²SCAN": 0.49, "PBEsol": 0.96, "RPBE": 0.32}, {"member": "B", "r²SCAN": 1.55, "PBEsol": 1.53, "RPBE": 1.27}, {"member": "Na", "r²SCAN": 1.47, "PBEsol": 2.04, "RPBE": 1.53}, {"member": "Mg", "r²SCAN": 0.2, "PBEsol": 0.57, "RPBE": 0.31}, {"member": "Al", "r²SCAN": 0.3, "PBEsol": 0.6, "RPBE": 0.29}, {"member": "Si", "r²SCAN": 1.68, "PBEsol": 1.72, "RPBE": 1.55}, {"member": "P", "r²SCAN": 3.57, "PBEsol": 3.43, "RPBE": 3.36}, {"member": "K", "r²SCAN": 3.74, "PBEsol": 3.98, "RPBE": 3.84}, {"member": "Ti", "r²SCAN": -1.36, "PBEsol": -1.13, "RPBE": -1.32}, {"member": "Cr"}, {"member": "Mn"}, {"member": "Fe"}, {"member": "Co"}, {"member": "Ni"}, {"member": "Cu", "r²SCAN": 2.49, "PBEsol": 2.78, "RPBE": 2.45}, {"member": "Zn", "r²SCAN": 2.27, "PBEsol": 2.58, "RPBE": 2.31}, {"member": "Ga", "r²SCAN": 2.56, "PBEsol": 2.77, "RPBE": 2.47}, {"member": "Ge", "r²SCAN": 3.91, "PBEsol": 3.78, "RPBE": 3.61}, {"member": "Y", "RPBE": -0.44}, {"member": "Zr", "r²SCAN": -0.98, "PBEsol": -0.92, "RPBE": -0.94}, {"member": "Nb", "r²SCAN": 0.02, "PBEsol": 0.01, "RPBE": 0.01}, {"member": "Mo", "r²SCAN": 1.57, "PBEsol": 1.43, "RPBE": 1.44}, {"member": "Ru", "r²SCAN": 2.64, "PBEsol": 2.76, "RPBE": 2.55}, {"member": "Rh", "PBEsol": 2.89, "RPBE": 2.65}, {"member": "Pd", "note": "With no vacancy beside it, the guest slid 1.1 Å off the site.", "r²SCAN": 2.57, "PBEsol": 2.81, "RPBE": 2.24}, {"member": "Ag", "r²SCAN": 3.83, "PBEsol": 4.05, "RPBE": 3.55}, {"member": "In", "r²SCAN": 3.8, "PBEsol": 4.11, "RPBE": 3.82}, {"member": "Sn", "r²SCAN": 4.52, "PBEsol": 4.57, "RPBE": 4.41}, {"member": "Sb", "r²SCAN": 5.36, "PBEsol": 5.24, "RPBE": 4.9}, {"member": "La", "r²SCAN": 1.26, "PBEsol": 1.23, "RPBE": 1.04}, {"member": "Hf", "r²SCAN": -1.06, "PBEsol": -0.94, "RPBE": -0.93}, {"member": "W", "r²SCAN": 1.88, "PBEsol": 1.67, "RPBE": 1.7}, {"member": "Re", "r²SCAN": 2.77, "PBEsol": 2.62, "RPBE": 2.6}, {"member": "Ir", "PBEsol": 3.62, "RPBE": 3.36}, {"member": "Pt", "PBEsol": 3.78, "RPBE": 3.2}, {"member": "Au", "r²SCAN": 3.98, "PBEsol": 4.13, "RPBE": 3.64}, {"member": "Bi", "r²SCAN": 5.43, "PBEsol": 5.32, "RPBE": 5.01}]}, {"quantity": "the guest's binding to the vacancy, positive where they attract, in eV", "methods_and_checks": ["Plane-wave PAW DFT, on paths that a learned potential proposed, in cells of 100 to 120 atoms that learned potentials quenched. The other methods are single points on them, and PBEsol's and RPBE's are scaled to their own volumes. This sort of host hasn't been checked. In metallic glasses, changes between guests in the main method's mean activation over the host's own atom missed those in measured activation energies of diffusion by 105% of their size. Sites differ, and one guest's barriers in one host scatter by a median 60% of their mean."], "members": [{"member": "Li", "note": "Its record lists a doubt.", "r²SCAN": -0.53, "PBEsol": -0.31, "RPBE": -0.39}, {"member": "Be", "note": "The guest's places with and without the vacancy are 1.2 Å apart, so the difference between two sites might count as binding."}, {"member": "B", "note": "Its record lists a doubt.", "r²SCAN": -0.33, "PBEsol": -0.18, "RPBE": -0.31}, {"member": "Na", "note": "The pair falls from its start with hardly any barrier, so that is no resting place."}, {"member": "Mg", "r²SCAN": -0.02, "PBEsol": 0.2, "RPBE": 0.06}, {"member": "Al", "PBEsol": 0.27, "RPBE": 0.07}, {"member": "Si", "r²SCAN": 0.26, "PBEsol": 0.43, "RPBE": 0.19}, {"member": "P", "note": "Its record lists a doubt.", "r²SCAN": -0.06, "PBEsol": 0.14, "RPBE": -0.1}, {"member": "K", "note": "The guest's places with and without the vacancy are 1.2 Å apart, so the difference between two sites might count as binding."}, {"member": "Ti", "r²SCAN": -0.32, "RPBE": -0.34}, {"member": "Cr"}, {"member": "Mn"}, {"member": "Fe"}, {"member": "Co"}, {"member": "Ni"}, {"member": "Cu", "note": "The guest's places with and without the vacancy are 1.5 Å apart, so the difference between two sites might count as binding."}, {"member": "Zn", "r²SCAN": 0.3, "PBEsol": 0.47, "RPBE": 0.37}, {"member": "Ga", "r²SCAN": 0.41, "PBEsol": 0.6, "RPBE": 0.37}, {"member": "Ge", "r²SCAN": 0.38, "PBEsol": 0.51, "RPBE": 0.29}, {"member": "Y", "r²SCAN": 0.74, "PBEsol": 0.7, "RPBE": 0.68}, {"member": "Zr", "r²SCAN": 0.3, "PBEsol": 0.32, "RPBE": 0.2}, {"member": "Nb", "r²SCAN": -0.11, "PBEsol": -0.13}, {"member": "Mo", "note": "Its record lists a doubt.", "r²SCAN": -0.35, "PBEsol": -0.21, "RPBE": -0.3}, {"member": "Ru", "r²SCAN": -0.68, "PBEsol": -0.45, "RPBE": -0.52}, {"member": "Rh", "PBEsol": -0.46, "RPBE": -0.54}, {"member": "Pd", "note": "The guest's places with and without the vacancy are 1.5 Å apart, so the difference between two sites might count as binding."}, {"member": "Ag", "note": "The guest's places with and without the vacancy are 1.2 Å apart, so the difference between two sites might count as binding."}, {"member": "In", "note": "The pair falls from its start with hardly any barrier, so that is no resting place."}, {"member": "Sn", "note": "The pair falls from its start with hardly any barrier, so that is no resting place."}, {"member": "Sb", "note": "Its record lists a doubt.", "r²SCAN": 1.01, "PBEsol": 1.26, "RPBE": 0.84}, {"member": "La", "note": "The guest's places with and without the vacancy are 1.1 Å apart, so the difference between two sites might count as binding."}, {"member": "Hf", "r²SCAN": 0.24, "PBEsol": 0.28, "RPBE": 0.18}, {"member": "W", "r²SCAN": -0.13, "PBEsol": -0.04, "RPBE": -0.13}, {"member": "Re", "note": "The guest's places with and without the vacancy are 1.9 Å apart, so the difference between two sites would count as binding."}, {"member": "Ir", "PBEsol": -0.34, "RPBE": -0.41}, {"member": "Pt", "note": "The guest's places with and without the vacancy are 1.5 Å apart, so the difference between two sites might count as binding."}, {"member": "Au", "note": "The guest's places with and without the vacancy are 1.1 Å apart, so the difference between two sites might count as binding."}, {"member": "Bi", "note": "The pair falls from its start with hardly any barrier, so that is no resting place."}]}, {"quantity": "the hop's barrier, in eV", "methods_and_checks": ["Plane-wave PAW DFT, on paths that a learned potential proposed, in cells of 100 to 120 atoms that learned potentials quenched. The other methods are single points on them, and PBEsol's and RPBE's are scaled to their own volumes. This sort of host hasn't been checked. In metallic glasses, changes between guests in the main method's mean activation over the host's own atom missed those in measured activation energies of diffusion by 105% of their size. Sites differ, and one guest's barriers in one host scatter by a median 60% of their mean."], "members": [{"member": "Li", "note": "Its record lists a doubt.", "r²SCAN": 0.07, "RPBE": 0.2}, {"member": "Be", "note": "Its record lists a doubt.", "r²SCAN": 0.58, "PBEsol": 0.64, "RPBE": 0.54}, {"member": "B", "note": "Its record lists a doubt.", "r²SCAN": 0.49, "PBEsol": 0.59, "RPBE": 0.5}, {"member": "Na", "note": "The guest hardly rests at its start, as its path rises by under 0.05 eV, on the band or in the single points."}, {"member": "Mg", "r²SCAN": 0.27, "PBEsol": 0.29, "RPBE": 0.31}, {"member": "Al", "r²SCAN": 0.37, "PBEsol": 0.27, "RPBE": 0.42}, {"member": "Si", "r²SCAN": 0.65, "PBEsol": 0.53, "RPBE": 0.72}, {"member": "P", "note": "Its record lists a doubt.", "r²SCAN": 0.38, "PBEsol": 0.37, "RPBE": 0.42}, {"member": "K", "note": "From both sites the guest relaxed to within 1 Å of one place, so it makes no hop between them."}, {"member": "Ti", "r²SCAN": 1.07, "PBEsol": 1.15, "RPBE": 1.13}, {"member": "Cr"}, {"member": "Mn"}, {"member": "Fe"}, {"member": "Co"}, {"member": "Ni"}, {"member": "Cu", "note": "From both sites the guest relaxed to within 1 Å of one place, so it makes no hop between them."}, {"member": "Zn", "note": "From both sites the guest relaxed to within 1 Å of one place, so it makes no hop between them."}, {"member": "Ga", "r²SCAN": 0.22, "PBEsol": 0.13, "RPBE": 0.23}, {"member": "Ge", "r²SCAN": 0.42, "PBEsol": 0.25, "RPBE": 0.47}, {"member": "Y", "r²SCAN": 0.32, "PBEsol": 0.37, "RPBE": 0.38}, {"member": "Zr", "r²SCAN": 0.87, "PBEsol": 0.87, "RPBE": 1.11}, {"member": "Nb", "r²SCAN": 1.36, "PBEsol": 1.35, "RPBE": 1.43}, {"member": "Mo", "note": "Its record lists a doubt.", "r²SCAN": 1.09, "PBEsol": 1.35, "RPBE": 1.24}, {"member": "Ru", "r²SCAN": 0.49, "PBEsol": 0.45, "RPBE": 0.7}, {"member": "Rh", "r²SCAN": 0.17, "PBEsol": 0.16, "RPBE": 0.07}, {"member": "Pd", "note": "Its record lists a doubt.", "r²SCAN": 0.21, "PBEsol": 0.2}, {"member": "Ag", "note": "From both sites the guest relaxed to within 1 Å of one place, so it makes no hop between them."}, {"member": "In", "note": "The guest hardly rests at its start, as its path rises by under 0.05 eV, on the band or in the single points."}, {"member": "Sn", "note": "The guest hardly rests at its start, as its path rises by under 0.05 eV, on the band or in the single points."}, {"member": "Sb", "note": "Its record lists a doubt.", "r²SCAN": 0.21, "PBEsol": 0.16, "RPBE": 0.2}, {"member": "La", "note": "Its record lists a doubt.", "r²SCAN": 0.1, "PBEsol": 0.14, "RPBE": 0.13}, {"member": "Hf", "r²SCAN": 1.22, "PBEsol": 1.29, "RPBE": 1.28}, {"member": "Ta", "r²SCAN": 1.63, "PBEsol": 1.62, "RPBE": 1.68}, {"member": "W", "r²SCAN": 1.24, "PBEsol": 1.35, "RPBE": 1.37}, {"member": "Re", "note": "Its record lists a doubt.", "r²SCAN": 1.73, "PBEsol": 1.71, "RPBE": 1.67}, {"member": "Ir", "r²SCAN": 0.49, "PBEsol": 0.52, "RPBE": 0.39}, {"member": "Pt", "note": "Its record lists a doubt.", "PBEsol": 1.43, "RPBE": 1.29}, {"member": "Au", "note": "From both sites the guest relaxed to within 1 Å of one place, so it makes no hop between them."}, {"member": "Bi", "note": "The guest hardly rests at its start, as its path rises by under 0.05 eV, on the band or in the single points."}]}, {"quantity": "the energy of forming the vacancy beside the guest and making the hop, over that for the host's own atom, in eV", "methods_and_checks": ["Plane-wave PAW DFT, on paths that a learned potential proposed, in cells of 100 to 120 atoms that learned potentials quenched. The other methods are single points on them, and PBEsol's and RPBE's are scaled to their own volumes. This sort of host hasn't been checked. In metallic glasses, changes between guests in the main method's mean activation over the host's own atom missed those in measured activation energies of diffusion by 105% of their size. Sites differ, and one guest's barriers in one host scatter by a median 60% of their mean."], "members": [{"member": "Li", "note": "Its record lists a doubt.", "r²SCAN": -1.02, "PBEsol": -1.16, "RPBE": -1.09}, {"member": "Be", "note": "The guest's places with and without the vacancy are 1.2 Å apart, so the difference between two sites might count as binding."}, {"member": "B", "note": "Its record lists a doubt.", "r²SCAN": -0.81, "PBEsol": -0.85, "RPBE": -0.87}, {"member": "Na", "note": "The guest hardly rests at its start, as its path rises by under 0.05 eV, on the band or in the single points."}, {"member": "Mg", "r²SCAN": -1.34, "PBEsol": -1.52, "RPBE": -1.43}, {"member": "Al", "r²SCAN": -1.38, "PBEsol": -1.62, "RPBE": -1.33}, {"member": "Si", "r²SCAN": -1.23, "PBEsol": -1.52, "RPBE": -1.15}, {"member": "P", "note": "Its record lists a doubt.", "r²SCAN": -1.18, "PBEsol": -1.39, "RPBE": -1.16}, {"member": "K", "note": "From both sites the guest relaxed to within 1 Å of one place, so it makes no hop between them."}, {"member": "Ti", "r²SCAN": -0.24, "PBEsol": -0.32, "RPBE": -0.21}, {"member": "Cr"}, {"member": "Mn"}, {"member": "Fe"}, {"member": "Co"}, {"member": "Ni"}, {"member": "Cu", "note": "From both sites the guest relaxed to within 1 Å of one place, so it makes no hop between them."}, {"member": "Zn", "note": "From both sites the guest relaxed to within 1 Å of one place, so it makes no hop between them."}, {"member": "Ga", "r²SCAN": -1.82, "PBEsol": -2.09, "RPBE": -1.82}, {"member": "Ge", "r²SCAN": -1.59, "PBEsol": -1.88, "RPBE": -1.5}, {"member": "Y", "r²SCAN": -2.05, "PBEsol": -1.96, "RPBE": -1.97}, {"member": "Zr", "r²SCAN": -1.05, "PBEsol": -1.06, "RPBE": -0.77}, {"member": "Nb", "PBEsol": -0.14, "RPBE": -0.13}, {"member": "Mo", "note": "Its record lists a doubt.", "r²SCAN": -0.19, "PBEsol": -0.06, "RPBE": -0.14}, {"member": "Ru", "r²SCAN": -0.46, "PBEsol": -0.72, "RPBE": -0.45}, {"member": "Rh", "r²SCAN": -0.9, "PBEsol": -1.0, "RPBE": -1.07}, {"member": "Pd", "note": "The guest's places with and without the vacancy are 1.5 Å apart, so the difference between two sites might count as binding."}, {"member": "Ag", "note": "From both sites the guest relaxed to within 1 Å of one place, so it makes no hop between them."}, {"member": "In", "note": "The guest hardly rests at its start, as its path rises by under 0.05 eV, on the band or in the single points."}, {"member": "Sn", "note": "The guest hardly rests at its start, as its path rises by under 0.05 eV, on the band or in the single points."}, {"member": "Sb", "note": "Its record lists a doubt.", "r²SCAN": -2.43, "RPBE": -2.32}, {"member": "La", "note": "The guest's places with and without the vacancy are 1.1 Å apart, so the difference between two sites might count as binding."}, {"member": "Hf", "r²SCAN": -0.65, "PBEsol": -0.6, "RPBE": -0.57}, {"member": "W", "r²SCAN": -0.26, "PBEsol": -0.22, "RPBE": -0.18}, {"member": "Re", "note": "The guest's places with and without the vacancy are 1.9 Å apart, so the difference between two sites would count as binding."}, {"member": "Ir", "r²SCAN": -0.59, "PBEsol": -0.76, "RPBE": -0.87}, {"member": "Pt", "note": "The guest's places with and without the vacancy are 1.5 Å apart, so the difference between two sites might count as binding."}, {"member": "Au", "note": "From both sites the guest relaxed to within 1 Å of one place, so it makes no hop between them."}, {"member": "Bi", "note": "The guest hardly rests at its start, as its path rises by under 0.05 eV, on the band or in the single points."}]}]}